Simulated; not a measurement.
{"formula": "K2Ti6O13", "space_group": "C2/m", "property": "the gap and the moments in a hybrid functional", "method": {"name": "a hybrid functional, starting from the crystal as relaxed in r²SCAN", "program": "dft", "settings": {"hybrid": "PBE0"}, "run_in": "PBE0", "as_run": ["The DFT code calculated the crystal as relaxed in r²SCAN, with no atom moved, in PBE0, which has 25% exact exchange at every range, with the rest of exchange and correlation from PBE."], "in_general": "Bands and any moments are made self-consistent in the hybrid from the ground state's magnetic order, with atoms held and without spin–orbit coupling. The less a crystal screens, the more exact exchange it needs. In our tests against 125 nonmagnetic solids' measured gaps, HSE06 was mostly nearer where PBE0 gave under 5 eV, which averaged 0.5 too wide. PBE0 was nearer above. Beyond 6.5 eV both fell short. The DFT code gives the levels and the moments, and our own scripts find the band edges among them."}, "notes": ["The DFT code calculated the crystal as relaxed in r²SCAN, with no atom moved, in PBE0, which has 25% exact exchange at every range, with the rest of exchange and correlation from PBE."], "structure": {"cell": {"a": 15.625, "b": 3.787, "c": 9.138, "beta": 99.81}, "sites": [["K", "4i", 0.4545, 0, 0.2448], ["Ti", "4i", 0.1146, 0, 0.0965], ["Ti", "4i", 0.1709, 0, 0.4376], ["Ti", "4i", 0.2319, 0, 0.7761], ["O", "2a", 0, 0, 0], ["O", "4i", 0.0779, 0, 0.2908], ["O", "4i", 0.1346, 0, 0.6159], ["O", "4i", 0.1669, 0, 0.9157], ["O", "4i", 0.2392, 0, 0.2406], ["O", "4i", 0.2965, 0, 0.5716], ["O", "4i", 0.3581, 0, 0.887]], "relaxed_in": "r²SCAN", "starting_structure": "a measured one from the Crystallography Open Database"}, "values": {"band_gap_by_PBE0_in_eV": 5.26}, "notes_on_the_results": {"notes": ["Band gap (PBE0): 5.26 eV, indirect, from the zone-boundary point k = (0.5, 0.5, −0.5) to a point near k = (1, 0.2, 0). The least direct gap is 5.32 eV, at a point near k = (1, 0.38, 0). r²SCAN's own gap is 3.29 eV, from the zone-boundary point k = (0.5, 0.5, −0.5) to Γ, and its least direct gap is 3.37 eV. Here k is in the reciprocal axes of the conventional cell."]}, "run_times": {"this_calculation": ["PBE0 single point with band energies (21 atoms, 25 k-points, bands at 8 k-points): 21 s on 16 vCPUs (AMD EPYC)."]}}